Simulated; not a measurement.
{"formula": "NbNi3Si2", "space_group": "C2/m", "property": "orbital make-up of the electronic states", "method": {"name": "r²SCAN, with Löwdin's projections of the states", "program": "our DFT code", "known_error": "In our tests on 61 crystals, our DFT code and VASP agreed within 0.05 eV on a centre and 1 point on a share nine times in ten, but another choice of orbitals often changes a share by 10 to 60% of itself, and typically moves a centre by 0.1 eV, or by 0.3 for an early metal's d and 0.7 for a metal's p."}, "notes": ["Our DFT code projects the states on free atoms' orbitals, made orthogonal by Löwdin's method, and our own script averages over energy, so counts and shares are approximate.", "A shell's centre is the mean energy of the middle 80% of its filled states, over all its element's atoms, and its marks are the means around their 10% and 90% points. Its count includes its share of the bonds, so a formally empty shell has one too.", "Energies are from the Fermi level, and states are counted down to −12 eV, or −17 for Nb 4d and Si 3p. A shell may have gaps between its marks, so its centre is a mean and needn't be a level. Weight in a distant band can pull a mark far out, and the centre too.", "Densities of states are of both spins, and are converged to about 5%, except beside narrow peaks and in dips. Those at the Fermi level are averaged over about 0.1 eV, so beside a steep edge they take in its tail.", "The rest of the states lies in shells that aren't named, such as most elements' outer s, or in no orbital, as between the atoms. Most metals' empty p shells aren't projected on, so their neighbours' counts and shares take in part of that weight."], "values": {"filled_shells": {"Nb 4d": {"electrons_per_atom": 4.4, "centre_eV": -2.69, "lower_mark_eV": -6.5, "upper_mark_eV": -0.4}, "Ni 3d": {"electrons_per_atom": 8.9, "centre_eV": -2.57, "lower_mark_eV": -4.5, "upper_mark_eV": -1.0}, "Si 3p": {"electrons_per_atom": 3.0, "centre_eV": -4.46, "lower_mark_eV": -7.1, "upper_mark_eV": -1.5}}, "states_at_the_fermi_level_per_eV_per_atom": 0.66, "mean_states_per_eV_per_atom_in_ranges_from_the_fermi_level": {"−1.5 to 0 eV": 0.78, "−0.3 to 0 eV": 0.65, "0 to 0.3 eV": 0.59, "0 to 1.5 eV": 0.42}, "shares_at_the_fermi_level_percent": {"Ni 3d": 48, "Nb 4d": 37, "Si 3p": 11, "the rest": 4}, "states_at_the_fermi_level_per_eV_per_atom_of_its_element": {"Nb 4d": 1.47, "Ni 3d": 0.64, "Si 3p": 0.22}}, "structure": {"cell": {"a": 14.786, "b": 3.6, "c": 8.818, "beta": 108.13}, "sites": [["Nb", "2a", 0, 0, 0], ["Nb", "4i", 0.1505, 0, 0.6958], ["Ni", "2d", 0, 0.5, 0.5], ["Ni", "4i", 0.0398, 0, 0.3418], ["Ni", "4i", 0.2147, 0, 0.3945], ["Ni", "4i", 0.3175, 0, 0.0298], ["Ni", "4i", 0.3784, 0, 0.7984], ["Si", "4i", 0.1976, 0, 0.1341], ["Si", "4i", 0.3615, 0, 0.5402], ["Si", "4i", 0.4622, 0, 0.2083]], "relaxed_in": "r²SCAN", "starting_structure": "a calculated one from the Alexandria database"}, "ground_state": {"method": "r²SCAN", "program": "our DFT code", "energy_above_hull_meV_per_atom": 86, "magnetic_order": "none"}, "notes_on_the_results": {"notes": ["Within 1.5 eV of the Fermi level the density of states, per eV and atom and averaged over about 0.1 eV, is highest (1.41) at the lower end of that range. Within 1.5 eV of the Fermi level it is lowest (0.25) at +1.20 eV."]}, "run_times": {"this_property": ["Our DFT code, r²SCAN single point with density of states (18 atoms, 500 k-points, 2,888-point k-mesh for the density of states): 2.1 min on 16 vCPUs (AMD EPYC)."]}}